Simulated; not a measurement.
{"series": "Ions by the loss of SiCl3 from M(SiCl3)Cl3, in the gas", "what_changes": "the central atom, M", "about": "These values are gathered from the members' own records, and the series may have further members that aren't given here. A pair of members is compared in the methods that have both. The methods disagree on it if two put it in opposite orders, each by more than any stated margin, and it's otherwise too close to tell if one is within that margin. Signs are counted likewise. A percentage is null where the mean size is within the margin. Agreement between methods doesn't show that they're right.", "quantities": [{"quantity": "the threshold at 0 K of dissociative attachment, with the electron on what is lost, in eV", "methods_and_checks": ["A threshold is the least energy that an electron has to bring for the parts at rest, with no barrier or resonance calculated, and a negative one means that the step gives out energy. Single points in PySCF, in a triple-zeta basis with diffuse functions (quadruple zeta for CCSD(T)), on ωB97X-D3(BJ) structures, with a shared spin–orbit shift and, unless the value is vertical, zero-point energy. A member may never have been made. Each ion has the lowest form that any start reached. Other isomers weren't searched for, and may lie lower. Thresholds of attachment aren't checked against measurements."], "members": [{"member": "e⁻ + Ti(SiCl3)Cl3 → TiCl3 + SiCl3⁻", "ωB97M-V": -1.37, "PBE0-D3(BJ)": -1.11, "r²SCAN-D4": -0.9, "B2GP-PLYP-D3(BJ)": -0.85}, {"member": "e⁻ + Zr(SiCl3)Cl3 → ZrCl3 + SiCl3⁻", "ωB97M-V": -0.57, "PBE0-D3(BJ)": -0.37, "r²SCAN-D4": -0.38, "B2GP-PLYP-D3(BJ)": -0.27}, {"member": "e⁻ + Hf(SiCl3)Cl3 → HfCl3 + SiCl3⁻", "ωB97M-V": -0.22, "PBE0-D3(BJ)": -0.07, "r²SCAN-D4": -0.1, "B2GP-PLYP-D3(BJ)": 0.03}, {"member": "e⁻ + Ge(SiCl3)Cl3 → GeCl3 + SiCl3⁻", "ωB97M-V": -0.1, "PBE0-D3(BJ)": 0.03, "r²SCAN-D4": -0.02, "B2GP-PLYP-D3(BJ)": 0.14}, {"member": "e⁻ + Sn(SiCl3)Cl3 → SnCl3 + SiCl3⁻", "ωB97M-V": -0.39, "PBE0-D3(BJ)": -0.28, "r²SCAN-D4": -0.35, "B2GP-PLYP-D3(BJ)": -0.19}], "agreement": {"margin": 0.05, "all methods": {"on_each_member's_sign": {"agree": 3, "disagree": 1, "too_close_to_tell": 1}, "on_each_pair's_order": {"agree": 9, "disagree": 0, "too_close_to_tell": 1}}, "PBE0-D3(BJ) against ωB97M-V": {"on_each_member's_sign": {"agree": 4, "disagree": 0, "too_close_to_tell": 1}, "on_each_pair's_order": {"agree": 10, "disagree": 0}, "mean_difference": 0.17, "mean_absolute_difference_as_percent_of_the_mean_size": 32.1, "mean_absolute_difference_in_changes_between_members_as_percent_of_their_mean_size": 12.8}, "r²SCAN-D4 against ωB97M-V": {"on_each_member's_sign": {"agree": 4, "disagree": 0, "too_close_to_tell": 1}, "on_each_pair's_order": {"agree": 9, "disagree": 0, "too_close_to_tell": 1}, "mean_difference": 0.18, "mean_absolute_difference_as_percent_of_the_mean_size": 34.0, "mean_absolute_difference_in_changes_between_members_as_percent_of_their_mean_size": 33.6}, "B2GP-PLYP-D3(BJ) against ωB97M-V": {"on_each_member's_sign": {"agree": 3, "disagree": 1, "too_close_to_tell": 1}, "on_each_pair's_order": {"agree": 10, "disagree": 0}, "mean_difference": 0.302, "mean_absolute_difference_as_percent_of_the_mean_size": 57.0, "mean_absolute_difference_in_changes_between_members_as_percent_of_their_mean_size": 24.2}}}, {"quantity": "the threshold at 0 K of dissociative ionisation, in eV", "methods_and_checks": ["A threshold is the least energy that an electron has to bring for the parts at rest, with no barrier or resonance calculated, and a negative one means that the step gives out energy. Single points in PySCF, in a triple-zeta basis with diffuse functions (quadruple zeta for CCSD(T)), on ωB97X-D3(BJ) structures, with a shared spin–orbit shift and, unless the value is vertical, zero-point energy. A member may never have been made. Each ion has the lowest form that any start reached. Other isomers weren't searched for, and may lie lower. The check that follows covers only the members that are marked as within it. On 16 measured thresholds of dissociative ionisation (of halomethanes, three hydrides and three carbonyls), ωB97M-V is off by a mean of 0.25 eV (2.1%), which passes the limit of 3% that was set beforehand, as do its trends."], "members": [{"member": "e⁻ + Ti(SiCl3)Cl3 → TiCl3⁺ + SiCl3 + 2 e⁻", "ωB97M-V": 10.83, "PBE0-D3(BJ)": 10.66, "r²SCAN-D4": 10.46, "B2GP-PLYP-D3(BJ)": 10.76}, {"member": "e⁻ + Zr(SiCl3)Cl3 → ZrCl3⁺ + SiCl3 + 2 e⁻", "ωB97M-V": 10.34, "PBE0-D3(BJ)": 10.24, "r²SCAN-D4": 10.08, "B2GP-PLYP-D3(BJ)": 10.41}, {"member": "e⁻ + Hf(SiCl3)Cl3 → HfCl3⁺ + SiCl3 + 2 e⁻", "ωB97M-V": 10.58, "PBE0-D3(BJ)": 10.47, "r²SCAN-D4": 10.36, "B2GP-PLYP-D3(BJ)": 10.63}, {"member": "e⁻ + Si2Cl6 → SiCl3⁺ + SiCl3 + 2 e⁻", "ωB97M-V": 11.11, "PBE0-D3(BJ)": 11.13, "r²SCAN-D4": 10.98, "B2GP-PLYP-D3(BJ)": 11.14, "CCSD(T)": 11.19}, {"member": "e⁻ + Ge(SiCl3)Cl3 → GeCl3⁺ + SiCl3 + 2 e⁻", "ωB97M-V": 11.42, "PBE0-D3(BJ)": 11.36, "r²SCAN-D4": 11.27, "B2GP-PLYP-D3(BJ)": 11.45}, {"member": "e⁻ + Sn(SiCl3)Cl3 → SnCl3⁺ + SiCl3 + 2 e⁻", "ωB97M-V": 11.3, "PBE0-D3(BJ)": 11.21, "r²SCAN-D4": 11.12, "B2GP-PLYP-D3(BJ)": 11.34}], "agreement": {"margin": 0.05, "all methods": {"on_each_member's_sign": {"agree": 6, "disagree": 0}, "on_each_pair's_order": {"agree": 15, "disagree": 0}}, "PBE0-D3(BJ) against ωB97M-V": {"on_each_member's_sign": {"agree": 6, "disagree": 0}, "on_each_pair's_order": {"agree": 15, "disagree": 0}, "mean_difference": -0.085, "mean_absolute_difference_as_percent_of_the_mean_size": 0.8, "mean_absolute_difference_in_changes_between_members_as_percent_of_their_mean_size": 14.2}, "r²SCAN-D4 against ωB97M-V": {"on_each_member's_sign": {"agree": 6, "disagree": 0}, "on_each_pair's_order": {"agree": 15, "disagree": 0}, "mean_difference": -0.218, "mean_absolute_difference_as_percent_of_the_mean_size": 2.0, "mean_absolute_difference_in_changes_between_members_as_percent_of_their_mean_size": 20.0}, "B2GP-PLYP-D3(BJ) against ωB97M-V": {"on_each_member's_sign": {"agree": 6, "disagree": 0}, "on_each_pair's_order": {"agree": 15, "disagree": 0}, "mean_difference": 0.025, "mean_absolute_difference_as_percent_of_the_mean_size": 0.4, "mean_absolute_difference_in_changes_between_members_as_percent_of_their_mean_size": 9.8}}}, {"quantity": "the threshold at 0 K of dissociative attachment, with the electron on what remains, in eV", "methods_and_checks": ["A threshold is the least energy that an electron has to bring for the parts at rest, with no barrier or resonance calculated, and a negative one means that the step gives out energy. Single points in PySCF, in a triple-zeta basis with diffuse functions (quadruple zeta for CCSD(T)), on ωB97X-D3(BJ) structures, with a shared spin–orbit shift and, unless the value is vertical, zero-point energy. A member may never have been made. Each ion has the lowest form that any start reached. Other isomers weren't searched for, and may lie lower. Thresholds of attachment aren't checked against measurements."], "members": [{"member": "e⁻ + Ti(SiCl3)Cl3 → TiCl3⁻ + SiCl3", "ωB97M-V": -0.53, "PBE0-D3(BJ)": -0.35, "r²SCAN-D4": -0.05, "B2GP-PLYP-D3(BJ)": 0.0}, {"member": "e⁻ + Zr(SiCl3)Cl3 → ZrCl3⁻ + SiCl3", "note": "The methods disagree on the spin of ZrCl3⁻: the triplet is lower in PBE0-D3(BJ), by up to 0.02 eV. The relaxed ZrCl3⁻ is taken as the singlet in every method. In the reference determinant of B2GP-PLYP-D3(BJ), ZrCl3⁻ is a mixture of spins (⟨S²⟩ is 0.62, against 0.00 for a pure singlet), which makes B2GP-PLYP-D3(BJ) less sure.", "ωB97M-V": 1.03, "PBE0-D3(BJ)": 1.13, "r²SCAN-D4": 1.03, "B2GP-PLYP-D3(BJ)": 1.28}, {"member": "e⁻ + Hf(SiCl3)Cl3 → HfCl3⁻ + SiCl3", "ωB97M-V": 1.47, "PBE0-D3(BJ)": 1.52, "r²SCAN-D4": 1.48, "B2GP-PLYP-D3(BJ)": 1.55}, {"member": "e⁻ + Si2Cl6 → SiCl3⁻ + SiCl3", "ωB97M-V": 0.33, "PBE0-D3(BJ)": 0.39, "r²SCAN-D4": 0.31, "B2GP-PLYP-D3(BJ)": 0.46, "CCSD(T)": 0.45}, {"member": "e⁻ + Ge(SiCl3)Cl3 → GeCl3⁻ + SiCl3", "ωB97M-V": -0.94, "PBE0-D3(BJ)": -0.91, "r²SCAN-D4": -1.04, "B2GP-PLYP-D3(BJ)": -0.82}, {"member": "e⁻ + Sn(SiCl3)Cl3 → SnCl3⁻ + SiCl3", "ωB97M-V": -1.46, "PBE0-D3(BJ)": -1.47, "r²SCAN-D4": -1.63, "B2GP-PLYP-D3(BJ)": -1.47}], "agreement": {"margin": 0.05, "all methods": {"on_each_member's_sign": {"agree": 5, "disagree": 0, "too_close_to_tell": 1}, "on_each_pair's_order": {"agree": 15, "disagree": 0}}, "PBE0-D3(BJ) against ωB97M-V": {"on_each_member's_sign": {"agree": 6, "disagree": 0}, "on_each_pair's_order": {"agree": 15, "disagree": 0}, "mean_difference": 0.0683, "mean_absolute_difference_as_percent_of_the_mean_size": 7.5, "mean_absolute_difference_in_changes_between_members_as_percent_of_their_mean_size": 5.5}, "r²SCAN-D4 against ωB97M-V": {"on_each_member's_sign": {"agree": 5, "disagree": 0, "too_close_to_tell": 1}, "on_each_pair's_order": {"agree": 15, "disagree": 0}, "mean_difference": 0.0333, "mean_absolute_difference_as_percent_of_the_mean_size": 13.5, "mean_absolute_difference_in_changes_between_members_as_percent_of_their_mean_size": 16.8}, "B2GP-PLYP-D3(BJ) against ωB97M-V": {"on_each_member's_sign": {"agree": 5, "disagree": 0, "too_close_to_tell": 1}, "on_each_pair's_order": {"agree": 15, "disagree": 0}, "mean_difference": 0.183, "mean_absolute_difference_as_percent_of_the_mean_size": 19.4, "mean_absolute_difference_in_changes_between_members_as_percent_of_their_mean_size": 15.0}}}]}